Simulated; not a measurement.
{"formula": "CsH2SI", "space_group": "Pmma", "property": "electric field gradients and quadrupole couplings", "method": {"name": "r²SCAN+rVV10", "program": "dft", "known_error": "In our tests on 74 crystals, 83 quadrupole couplings of various elements lay typically 10% from the measured ones, and within 25% four times in five, though small ones can be far off."}, "notes": ["The gradients are for atoms at rest. Vzz is the tensor's principal value of largest size. A coupling is the size of eQVzz/h, for the isotope's tabulated quadrupole moment Q (Stone, IAEA, INDC(NDS)-0833, 2021).", "Spin–orbit coupling is left out, which can move the gradients at and beside I. In our tests it moved some heavy elements' by next to nothing, and Bi's in Bi₂Se₃ by over half.", "Our tests had no ²H.", "The remaining notes are on the crystal's structure and ground state.", "The gap in r²SCAN+rVV10 is typically 20 to 30% too narrow, by our tests.", "With spin–orbit coupling a gap in r²SCAN+rVV10 is usually too narrow, so it needn't be nearer the real one than the gap without."], "caution": "The crystal's structure or ground state is in some doubt; see the notes after the results.", "structure": {"cell": {"a": 10.444, "b": 5.595, "c": 5.596}, "sites": [["Cs", "2a", 0, 0, 0], ["H", "4k", 0.25, 0.1779, 0.3657], ["S", "2e", 0.25, 0, 0.5314], ["I", "2f", 0.25, 0.5, -0.0002]], "relaxed_in": "r²SCAN+rVV10", "starting_structure": "a calculated one, made by putting other elements into a structure from the Materials Project or the Crystallography Open Database and relaxing it with the learned potential PET-OMat"}, "values": {"sites": {"Cs": {"Vzz_1e21_V_per_m2": 6.26, "asymmetry": 0.12, "isotope": "133Cs", "quadrupole_coupling_size_MHz": 0.519, "highest_NQR_line_MHz": 0.111}, "H": {"Vzz_1e21_V_per_m2": 1.86, "asymmetry": 0.14, "isotope": "2H", "quadrupole_coupling_size_MHz": 0.129, "highest_NQR_line_MHz": 0.101}, "S": {"Vzz_1e21_V_per_m2": -19.6, "asymmetry": 0.68, "isotope": "33S", "quadrupole_coupling_size_MHz": 32.9, "highest_NQR_line_MHz": 17.6}, "I": {"Vzz_1e21_V_per_m2": -3.25, "asymmetry": 0.73, "Vzz_axis": "along a", "isotope": "127I", "quadrupole_coupling_size_MHz": 54.1, "highest_NQR_line_MHz": 15.0}}}, "ground_state": {"method": "r²SCAN+rVV10", "program": "dft", "energy_above_hull_meV_per_atom": 40, "magnetic_order": "none"}, "notes_on_the_results": {"notes": ["By Löwdin's projections, I's p orbital along the axis of Vzz holds 1.82 electrons, and the two across it 1.82 each on average. These counts move charge from anions to cations, so they compare only between sites with like neighbours, and to about 0.03 electron. In our tests an imbalance of under 0.2 electron followed the gradient poorly.", "The remaining notes are on the crystal's structure and ground state.", "The crystal's relaxation moved far from the starting structure."]}, "run_times": {"this_property": ["r²SCAN+rVV10 single point with electric field gradients (10 atoms, 144 k-points): 24 s on 4 vCPUs (Intel Xeon).", "r²SCAN+rVV10 single point (10 atoms, 144 k-points): 33 s on 4 vCPUs (Intel Xeon).", "Together these used 3.8 vCPU-minutes."]}}